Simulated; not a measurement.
{"formula": "Na3LiNp3Se8", "space_group": "R-3m", "property": "electric field gradients and quadrupole couplings", "method": {"name": "r²SCAN+rVV10", "program": "dft", "known_error": "In our tests on 74 crystals, none a known magnet or with a U, 83 quadrupole couplings lay typically 10% from the measured ones, but small ones can be far off, and in four salts with nearly degenerate d orbitals Fe's Mössbauer splittings were mostly 1.6 to 3 times too large."}, "notes": ["The gradients are for atoms at rest. Vzz is the tensor's principal value of largest size. A coupling is the size of eQVzz/h, for the isotope's tabulated quadrupole moment Q (Stone, IAEA, INDC(NDS)-0833, 2021). A site's number counts its element's sites in the structure's order.", "Spin–orbit coupling is left out, which can move the gradients at and beside Np. In our tests it moved some heavy elements' by next to nothing, and Bi's in Bi₂Se₃ by over half.", "The gradients are those of the magnetic state, whose order, uneven filling of the orbitals or slight distortion can give a site a gradient or an asymmetry that the structure's symmetry forbids. Where it makes a site's atoms differ, the largest is given. An NQR line leaves out the hyperfine field of that order, which would split it.", "The remaining notes are on the crystal's structure and ground state.", "A partly filled 5f shell has several states in r²SCAN, and a calculation can end in one that is up to 0.1 eV per atom above the lowest, with another gap and another ranking of the magnetic orders.", "The ground state's moments on neptunium are the spins alone, without the orbital moments that spin–orbit coupling brings. The real moments on neptunium, and their order, may be quite different, or they may vanish.", "r²SCAN puts the filled 5f levels of neptunium too high and the empty ones too low, so the real gap may be much wider than r²SCAN's.", "r²SCAN+rVV10 can choose the wrong magnetic order, or give one to a crystal that really has none."], "values": {"sites": {"Na": {"Vzz_1e21_V_per_m2": -0.088, "asymmetry": 0.45, "isotope": "23Na", "quadrupole_coupling_size_MHz": 0.222, "highest_NQR_line_MHz": 0.115}, "Li": {"Vzz_1e21_V_per_m2": 0.021, "asymmetry": 0.01, "isotope": "7Li", "quadrupole_coupling_size_MHz": 0.021, "highest_NQR_line_MHz": 0.01}, "Np": {"Vzz_1e21_V_per_m2": null}, "Se1": {"Vzz_1e21_V_per_m2": -0.65, "asymmetry": 0.33}, "Se2": {"Vzz_1e21_V_per_m2": -3.11, "asymmetry": 0.16}}}, "structure": {"cell": {"a": 8.222, "c": 20.329}, "sites": [["Na", "9d", 0.5, 0, 0.5], ["Li", "3a", 0, 0, 0], ["Np", "9e", 0.5, 0, 0], ["Se", "6c", 0, 0, 0.2524], ["Se", "18h", 0.1628, 0.8372, 0.5917]], "relaxed_in": "r²SCAN+rVV10", "starting_structure": "a calculated one from the Alexandria database"}, "ground_state": {"method": "r²SCAN+rVV10", "program": "dft", "energy_above_hull_meV_per_atom": 61, "magnetic_order": "antiferromagnetic"}, "notes_on_the_results": {"notes": ["In 10²¹ V/m², Vzz comes out as +13.2 (asymmetry 0.28) at Np. That isn't given as a value, since the f shell may be partly filled, and this calculation can't be relied on for which of its orbitals are filled."]}, "run_times": {"this_property": ["r²SCAN+rVV10 single point with electric field gradients (30 atoms, 64 k-points, spin-polarised): 13 min on 16 vCPUs (Intel Xeon)."]}}